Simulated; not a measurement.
{"formula": "CeAl3", "space_group": "P6_3/mmc", "property": "plasma frequency and Fermi velocity", "method": {"name": "r²SCAN", "program": "The DFT code and BoltzTraP2 26.3.1", "known_error": "In our tests on 28 metals, its plasma frequencies missed the measured ones by 13% in the median and were mostly too high, most of all in the magnets Fe and FeSn, at 1.7 and 2.6 times the measured."}, "notes": ["BoltzTraP2 interpolated the bands from 3735 irreducible k-points. The sums over the Fermi surface are at 300 K, without spin–orbit coupling. The plasma frequency is Drude's, unscreened. All electrons are taken to have one mean free path λ, which isn't calculated. Correlations that make electrons heavier are left out.", "These are the figures of the magnetic order that is given, and can change much with that order.", "Where Ce's 4f states lie at the Fermi level, their correlation can make the real velocity and plasma frequency far lower.", "The remaining notes are on the crystal's structure and ground state.", "r²SCAN leaves the 4f electron of trivalent Ce at the Fermi level, which can make an insulator a metal. A partly filled 4f shell has several states in r²SCAN, and a calculation can end in one that is up to 0.1 eV per atom above the lowest.", "r²SCAN can give a metal moments that are too large, or that the real one lacks, and can choose the wrong order."], "caution": "The crystal's structure or ground state is in some doubt; see the notes after the results.", "values": {"plasma_frequency_eV": 2.75, "rms_fermi_velocity_1e5_m_per_s": 2.8, "resistivity_times_mean_free_path_1e-16_ohm_m2": 21.7, "lowest_plasma_frequency_eV": 2.11, "highest_plasma_frequency_eV": 3.71, "resistivity_times_mean_free_path_along_best_axis_1e-16_ohm_m2": 13.6, "resistivity_times_mean_free_path_along_worst_axis_1e-16_ohm_m2": 31.0}, "measured": ["Measured on CeAl3 (phase not stated): plasma energy 4 eV (10 K, Drude, unrenormalised, above coherence temperature, optical conductivity)."], "structure": {"cell": {"a": 6.541, "c": 4.581}, "sites": [["Ce", "2c", "1/3", "2/3", 0.25], ["Al", "6h", 0.8598, 0.7196, 0.25]], "relaxed_in": "r²SCAN", "starting_structure": "a calculated one from the Materials Project"}, "ground_state": {"method": "r²SCAN", "program": "dft", "energy_above_hull_meV_per_atom": 0, "magnetic_order": "antiferromagnetic", "kind_of_order_is_decided_in_this_method": false}, "notes_on_the_results": {"notes": ["The plasma frequency is 2.11 eV in the ab plane and 3.71 along c, with a root mean square of 2.75.", "The resistivity times λ is 31.0 × 10⁻¹⁶ Ω m² in the ab plane and 13.6 along c, with a harmonic mean of 21.7.", "The remaining notes are on the crystal's structure and ground state.", "Learned potentials relaxed some other structures of this formula and put them higher, and DFT didn't calculate them, so one may still be lower.", "The magnetic order is undecided, since the lowest states are too close to rank with confidence.", "A distortion to a lower symmetry strains the crystal by up to 0.4% and shifts atoms by up to 0.02 Å, which is averaged out in the structure that is given."]}, "run_times": {"this_property": ["r²SCAN single point with band energies, 12 runs (8 atoms, 576 k-points, spin-polarised): from 62 s (bands at 320 k-points) to 2.4 min (bands at 1,245 k-points) on 16 vCPUs (AMD EPYC), summing to 18 min.", "BoltzTraP2, band interpolation and Boltzmann transport, 4 runs (8 atoms, 12 bands): from 4 s (80 irreducible k-points) to 15 s (1,370 irreducible k-points) on 4 vCPUs (Intel Xeon), summing to 31 s.", "BoltzTraP2, band interpolation and Boltzmann transport (8 atoms, 12 bands, 3,735 irreducible k-points): 50 s on 32 vCPUs (Intel Xeon).", "Together these used 5.4 vCPU-hours."]}}